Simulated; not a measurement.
{"formula": "Sn5AsSe4", "space_group": "I4/m", "property": "optical response and colour of a metal", "method": {"name": "r²SCAN+rVV10", "program": "dft", "known_error": "In our tests on 21 metals, its reflectance near 633 nm missed the measured one by 4 percentage points in the median, but by 19 to 28 in copper, TiN and AuAl₂, and in an earlier test by 38 in VN."}, "notes": ["The spectrum is that of independent particles, without local fields or spin–orbit coupling. The free electrons' damping isn't calculated, but taken as 0.1 eV. The transitions between bands are smeared by 0.1 eV, and their lifetimes, which would smooth peaks and dips, are left out.", "A reflectance is a flat surface's at normal incidence, and the colour is that of its mirror reflection in daylight. They and ε are means over polarisations. The film is free-standing and has that mean ε, and the sunlight is AM1.5G. The sphere is far smaller than the wavelength, and a value for a range is a mean over photon energy.", "The lowest plasmon is taken as the first energy at which ε₁ rises through zero with an ε₂ under 2, or under 5 if that zero is sharp. The strongest peak of energy loss can lie far higher. Over 8 eV ε₁ often grazes zero, so the plasmon can be many eV wide, and another zero could have counted. Its energy hasn't been tested against measurement."], "values": {"unscreened_plasma_energy_of_free_electrons_eV": 3.86, "least_unscreened_plasma_energy_over_polarisations_eV": 3.64, "polarisation_of_plasmon_and_onset": "along c", "lowest_plasmon_eV": 15.73, "interband_onset_eV": null, "reflectance_percent": {"450 nm": 67, "550 nm": 67, "633 nm": 63, "650 nm": 61}, "permittivity_at_633_nm": {"ε1": 17, "ε2": 46}, "interband_ε2": {"0.5 eV": 21, "0.75 eV": 8.9, "1 eV": 10, "1.25 eV": 16, "1.5 eV": 27, "2 eV": 47, "3 eV": 18, "5 eV": 4.0}, "colour_CIELAB": {"L*": 85, "a*": -4, "b*": -1, "C*": 4}, "sunlight_absorbed_by_an_opaque_piece_percent": 41, "daylight_through_a_10_nm_film_percent": 8, "width_of_hyperbolic_range_eV": 0.0, "absorption_of_a_small_sphere_in_water_um2_per_um3": {"400 to 700 nm": 8.6, "700 to 1350 nm": 2.7}, "mean_interband_ε2_from_800_to_2500_nm": 15}, "structure": {"cell": {"a": 9.389, "c": 5.896}, "sites": [["Sn", "2a", 0, 0, 0], ["Sn", "8h", 0.2102, 0.4019, 0], ["As", "2b", 0, 0, 0.5], ["Se", "8h", 0.1016, 0.702, 0]], "relaxed_in": "r²SCAN+rVV10", "starting_structure": "a calculated one from the Alexandria database"}, "ground_state": {"method": "r²SCAN+rVV10", "program": "dft", "energy_above_hull_meV_per_atom": 50, "magnetic_order": "none"}, "notes_on_the_results": {"notes": ["The free electrons' plasma energy is 3.86 eV (3.6 across c and 4.3 along c). The plasmon is given for light polarised along c, where the crystal conducts best. That polarisation's ε₁ first rises through zero at 0.91 eV, but with an ε₂ of 16 that is too damped to count as a plasmon. The lowest zero that is sharp, or has little loss, is the plasmon at 15.73 eV.", "Up to 8 eV, the mean ε₂ of the transitions between bands has a local peak of 47 at 2.1 eV. For light polarised along c, the ε₂ of the transitions between bands is already over 1 at 0.3 eV, the lowest energy that is looked at, so no onset is given. A clear window, in which it stays under 1 just above the plasmon, is looked for only where the plasmon lies under 5 eV.", "Between 0.5 and 5 eV, a small sphere of it in water absorbs with its most prominent peak at 0.75 eV, where its cross-section for each volume is 5.7 μm² per μm³ and ε is 0.24 + 10i for the polarisation that absorbs most. By 5 eV that cross-section has risen further, to 122. The sphere's plasmon needs ε₁ near −3.5 and a small ε₂.", "From 0.75 eV to 0.90 eV, ε₁ is negative for one polarisation and positive for another. But to count as hyperbolic it has to be larger in size than ε₂ in both, and no such range is 0.05 eV wide. Within that stretch it comes nearest at 0.80 eV, where ε is 5.0 + 8.8i across c and −9.4 + 16i along c."]}, "run_times": {"this_property": ["r²SCAN+rVV10 single point with independent-particle optics (10 atoms, 256 k-points, 128-point k-mesh for the optics, 147 bands, k·p interpolation between the k-points): 1.8 min on 4 vCPUs (AMD EPYC)."]}}